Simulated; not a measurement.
{"formula": "SmAg2Si2", "space_group": "I4/mmm", "property": "relaxed structure and formation energy", "method": {"name": "r²SCAN", "program": "our DFT code", "known_error": "On compounds of trivalent lanthanides with 4f in the core in our tests, it missed measured volumes by 1.5% and five formation enthalpies by 0.1 eV per atom on average. Its competing phases and elements may have used one too. Put on one zero, their energies agreed within 0.13 meV per atom in nine of ten, but about one magnetic run in fifty ended in another state."}, "notes": ["A learned potential took the relaxation's first steps, and DFT finished it. No distortion of lower symmetry was looked for, except any that an order of spins or orbitals brings, so the crystal may be unstable against one.", "The hull is built from a list of measured and predicted phases of these elements, in the same method. Most of those were relaxed by a learned potential and then loosely by DFT, which in a few left the potential's cell as it was.", "The states at the Fermi level are averaged over about 0.1 eV.", "The formation energy is relative to rhombohedral Sm, fcc Ag and diamond Si.", "Our list of phases has no other structure of this formula, so none was compared.", "Sm is calculated as trivalent, with its 4f electrons held in the core, so their moment and levels are left out. Its PAW file is pslibrary's, regenerated with an added f projector that was set by agreement with VASP.", "Holding 4f in the core leaves false steps in formation energy from one lanthanide to the next. The energy above the hull mostly cancels these steps. A frozen 4f shell overstates the lanthanides' contraction. In our r²SCAN tests against measured cells, insulators' volumes were typically 2% too large with Pr or Nd and 1 to 2% too small with Dy to Tm, against 0.5% too large with Y, La or Lu."], "values": {"formation_energy_eV_per_atom": -0.459, "energy_above_hull_meV_per_atom": 0, "band_gap_eV": 0.0, "states_at_fermi_level_per_eV_per_atom": 0.2, "unenhanced_sommerfeld_coefficient_mJ_per_K2_per_mol_of_atoms": 0.47, "density_g_per_cm3": 7.48, "volume_Å3_per_atom": 18.75, "magnetic_order_without_4f_moments": "none", "dimensions_of_bonding": 3, "is_polar": false, "nearest_neighbours_Å": {"Si–Si": 2.3, "Ag–Si": 2.59, "Sm–Si": 3.18}, "neighbours": {"Sm": "8 Si at 3.18 Å and 8 Ag at 3.39 Å", "Ag": "4 Si at 2.59 Å, 4 Ag at 2.96 Å and 4 Sm at 3.39 Å", "Si": "1 Si at 2.30 Å, 4 Ag at 2.59 Å and 4 Sm at 3.18 Å"}, "lowest_mixture_of_other_formulas": [{"formula": "SmAgSi2", "space_group": "Cmcm", "share_of_atoms": 0.8, "formation_energy_eV_per_atom": -0.543, "structure_is_by_analogy": true}, {"formula": "Ag", "share_of_atoms": 0.2}], "energy_above_that_mixture_meV_per_atom": -25}, "measured": ["Measured at an unlisted temperature: a = 4.169 Å and c = 10.690 Å (Mayer et al., Journal of the Less Common Metals, 1973; COD 1509716). The relaxed volume is 0.9% larger. In the measured cell, the relaxed fractional coordinates put every atom within 0.16 Å of its measured place. One Si atom's nearest Si in the measured crystal lies at 2.61 Å, and in the relaxed one those two lie 2.30 Å apart. One Ag atom's 4 nearest Si in the measured crystal lie at a mean of 2.49 Å, and in the relaxed one the same atoms lie at a mean of 2.59 Å. Either the calculation or the measurement may be at fault, since published coordinates are often much less sure than the cell.", "Measured: volume 18.58 Å³/atom (diffraction)."], "structure": {"cell": {"a": 4.188, "c": 10.688}, "sites": [["Sm", "2a", 0, 0, 0], ["Ag", "4d", 0, 0.5, 0.25], ["Si", "4e", 0, 0, 0.3923]], "relaxed_in": "r²SCAN", "before_relaxation": {"source": "a measured one from the Crystallography Open Database", "space_group": "I4/mmm", "cell": {"a": 4.169, "c": 10.69}, "sites": [["Sm", "2a", 0, 0, 0], ["Ag", "4d", 0, 0.5, 0.25], ["Si", "4e", 0, 0, 0.378]]}}, "notes_on_the_results": {"notes": ["The relaxed crystal is itself among the listed phases, one from the Materials Project, and the Materials Project or the COD lists a sample in its space group.", "No lower state came from starting with parallel spins."]}, "run_times": {"relaxation_and_ground_state": ["The learned potential PET-OMat, first guess at the structure, which DFT may not use (5 atoms): 9 s on 4 vCPUs (Intel Xeon).", "Our DFT code, r²SCAN single point, 5 runs (5 atoms): from 6 s (128 k-points, spin-polarised) to 13 s (972 k-points) on 4 vCPUs, summing to 48 s.", "Our DFT code, r²SCAN relaxation, 2 runs (5 atoms): 9 s (972 k-points, 4 steps) and 10 s (400 k-points, 5 steps) on 4 vCPUs (AMD EPYC).", "Our DFT code, r²SCAN single point with band energies (5 atoms, 512 k-points, bands at 210 k-points): 23 s on 4 vCPUs (AMD EPYC).", "Together these used 6.6 vCPU-minutes."]}}